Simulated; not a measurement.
{"formula": "YSc3In4", "space_group": "Pmma", "property": "magnetic ground state among collinear orders", "method": {"name": "r²SCAN", "program": "dft", "known_error": "On metals with no moment on V to Ni or in an f shell in our tests, it told rightly whether a magnet has a net moment or is an antiferromagnet in 4 of 7, gave moments to 7 of 18 that have no magnetic order, and made weak magnets' moments several times too large. Its competing phases and elements may have used any of our builds. Put on one zero, their energies agreed within 0.13 meV per atom in nine of ten, but about one magnetic run in fifty ended in another state."}, "notes": ["The moments are spins alone, and a site's is that within a sphere whose radius is about 0.4 of its atom's shortest bond.", "A label such as Sc1 counts that element's sites, in the structure's order."], "caution": "Some of these results are doubtful; see the notes after them.", "structure": {"cell": {"a": 10.449, "b": 6.59, "c": 5.421}, "sites": [["Y", "2a", 0, 0, 0], ["Sc", "2b", 0, 0.5, 0], ["Sc", "2e", 0.25, 0, 0.3977], ["Sc", "2f", 0.25, 0.5, 0.377], ["In", "4h", 0, 0.2599, 0.5], ["In", "4k", 0.25, 0.2605, 0.8776]], "relaxed_in": "r²SCAN", "starting_structure": "a calculated one from the Alexandria database"}, "values": {"magnetic_order": "antiferromagnetic", "kind_of_order_is_decided_in_this_method": false, "net_moment_μB_per_formula_unit": 0.0, "site_moments_μB": {"Y": [0.2, -0.2], "Sc1": [0.35, -0.35], "Sc2": [0.31, -0.31], "Sc3": [0.28, -0.28]}, "list_of_orders": [{"order": "the ground state's order (spins opposed in all of the Sc1–Sc3 pairs at 3.29 Å, all of the Sc2–Y pairs at 3.37 Å, none at 4.20 Å and all of the Sc2–Sc2 pairs at 5.35 Å)", "energy_meV_per_magnetic_atom": -3.9}, {"order": "spins opposed in half of the Sc1–Sc3 pairs at 3.29 Å, half of the Sc2–Y pairs at 3.37 Å, half at 4.20 Å and all of the Sc2–Sc2 pairs at 5.35 Å", "energy_meV_per_magnetic_atom": -3.0}, {"order": "spins opposed in none of the Sc1–Sc3 pairs at 3.29 Å, none of the Sc2–Y pairs at 3.37 Å, all at 4.20 Å and all of the Sc2–Sc2 pairs at 5.35 Å", "energy_meV_per_magnetic_atom": -2.8}, {"order": "parallel spins", "energy_meV_per_magnetic_atom": 0}]}, "ground_state": {"method": "r²SCAN", "program": "dft", "energy_above_hull_meV_per_atom": 33}, "notes_on_the_results": {"notes": ["By their coarse meshes of k-points, the list's energies can be several meV off.", "The magnetic order is undecided, since the lowest states are too close to rank with confidence. One of them has a net moment of 0.7 μB per formula unit, and the values are for another. Spins are parallel out to 3.30 Å, and opposed in all of the Sc1–Sc3 pairs at 3.32 Å and in all of the Sc2–Y pairs at 3.39 Å. The spins form alternating (001) layers, 1.2 to 2.1 Å apart. DFT often gives a metal weak moments that the real one lacks, so this one's may not be real.", "This is the lowest state found from 56 collinear starts. The list's distances and energies, per Y or Sc atom, are from rougher runs with fewer k-points, on the structure relaxed from parallel spins. With the two compared states relaxed and with the full k-points, this state lies 4.5 meV per Y or Sc atom below parallel spins. The list leaves out further states, from −2.4 up."]}}